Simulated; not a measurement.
{"property": "core-level binding energies and their shifts (XPS)", "surface": "Si(100)-(2×1), with one H on each dimer atom", "species": "What this step leaves on the surface.", "step": "Ligand exchange on a hydrogen-ended face, on Si(100)-(2×1), with one H on each dimer atom: Ti(NMe₂)₄ binds at Si–H and loses NMe₂ as HNMe₂", "equation": "Si–H* + Ti(NMe₂)₄ → Si–Ti(NMe₂)₃* + HNMe₂", "notation": "A star marks what is bound to the surface. NMe₂ is dimethylamido.", "molecules": ["Ti(NMe₂)₄, tetrakis(dimethylamido)titanium (TDMAT)", "HNMe₂, dimethylamine"], "structure_from": "r²SCAN+rVV10 in our DFT code relaxed it, after a search with a learned potential. In that functional the step's energy is -0.09 eV, where a negative one is downhill. That doesn't show that the step occurs, and the product may have lower forms.", "series": ["Core levels after a step on several surfaces: Ti(NMe₂)₄ binds at X–H and loses NMe₂ as HNMe₂, changing the surface", "Core levels after a step on Si(100)-(2×1), with one H on each dimer atom: M(NMe₂)₄ binds at Si–H and loses NMe₂ as HNMe₂, changing the central atom M", "Core levels after a step on Si(100)-(2×1), with one H on each dimer atom: TiL₄ binds at Si–H and loses L as HL, changing the ligand L", "Core levels after a step on Si(100)-(2×1), with one H on each dimer atom: a precursor of Ti binds at Si–H and loses NMe₂ as HNMe₂, changing the rest of the precursor"], "slab": "The slab was cut from the bulk crystal, with 7 atomic layers and an H-capped back. The lowest 2 layers and their H are held. Here its cell has 56 Si, 41 H, Ti, 6 C and 3 N in all, on 1.18 nm², which makes 0.85 of the added species per nm². This is the flat monohydride, whereas a wafer that was last cleaned in HF is rougher and richer in H.", "definition": "A binding energy is the energy that takes one electron out of that atom's core shell, with the other electrons relaxed and the nuclei held, as in the main line of an X-ray photoelectron spectrum (XPS). It counts from the clean face's vacuum level, with the substrate's own lines held where they are on the clean face, as spectra are aligned in practice. A measured spectrum counts from the sample's Fermi level, and so lies several eV lower, so it's the distances between the lines here, the substrate's included, that compare with one. A shift is this line less the other, so that a positive one is a higher binding energy. Its initial-state part is the change in the depth of the shell's Kohn–Sham level without a hole, and its final-state part is the rest, which is negative where the hole is better screened. Satellites, multiplets and vibrations are left out.", "method": "Plane-wave PAW DFT in VASP 6.6.1, in r²SCAN, HSE06 and PBEsol, all on that one structure, with a cutoff of 450 eV, real-space projectors, Gaussian smearing of 0.05 eV, a shifted 2×2 mesh, and the Coulomb kernel cut off across the vacuum. The PAW files are Si_GW, H, Ti_sv, C and N_GW. Each energy is the difference of two self-consistent total energies, with and without the hole (ΔSCF). The hole is spherical and has no spin, and the rest of the core is frozen. The runs have no spin. The electron leaves the slab. Our own classical correction turns the thin slab, with a hole in every cell, into a thick solid with one hole. It treats the hole as a charge in a layered dielectric (after Komsa and Pasquarello, Phys. Rev. Lett. 110, 095505, 2013), whose permittivity is the slab's own answer to a field in r²SCAN. With a hole the bands' fillings are held, with few or no empty bands, so VASP's warnings of too few bands and of their order are expected. The energy is minimised until a step gains under 3 meV, or for at most 16 steps (twice, if those still gain over 30), in PBEsol from the ground state's orbitals, and then in each other functional from the last one's. That aims at the state which grows out of the ground state, though where the hole pulls an empty level down, electrons can drift into it. HSE06 took one point of that mesh, plus r²SCAN's change from there to the whole mesh. Charges are Bader's, from critic2, and count the hole's own. They're only a rough guide to a shift, since a hole makes its atom's basin swell, and the border between two atoms of one element moves easily. So a species' gain of Bader electrons overstates what the hole draws from the slab, most of all where its atom is bonded to the surface. A bond here is a distance within about 0.4 Å of the sum of two covalent radii.", "scale": "The calculation gives only differences, so each functional is made to match one measured line of each element, which no shift depends on: Ti 2p3/2 at 453.8 eV from the Fermi level in titanium (as given by the X-Ray Data Booklet), with HSE06 made to match r²SCAN on TiCl4 gas instead; N 1s at 405.52 eV in NH3 gas (as given by Jana and Herbert, 2023); C 1s at 290.84 eV in CH4 gas (as given by Wang and Chong, 2025); Si 2p3/2 at 107.1 eV in SiH4 gas (our estimate from the 107.3 eV that Ozaki et al., 2016 give for Si 2p, which we take for the doublet's centre). ", "known_errors": "Our lab check was on bare and ended faces of Si, Ge, diamond and SiC, small organic molecules on Si and Ge, and bare III–V faces. r²SCAN missed 31 measured shifts between two lines of one element in one sample by 0.12 eV on average, or 25% of their mean size (HSE06 by 0.12 eV and PBEsol by 0.14 eV), and by 0.6 at most, and had the right sign in 24 of the 25 of 0.2 eV or more. It missed 6 distances between lines of unlike elements by 0.17 eV on average, or 0.06% (HSE06 by 0.16 eV and PBEsol by 0.24 eV), and by 0.3 at most. In a change of those from one species or surface to another it missed by 0.23 eV, or 25% of the changes' mean size. That met our own marks. It had no case like this one, with such a species on this sort of substrate, so these values' errors may be larger. A transition metal's own line in a compound is less sure: r²SCAN missed 6 measured shifts of Ti, Cr, Fe and Co between gases by 0.45 eV on average, or 18% (HSE06 by 0.30 eV). The scale of Ti is set in a metallic crystal, and carries over to other materials less well. On such scales r²SCAN's binding energies of gases were off from measurements by -0.1 to +0.1 eV for Sn, -1.2 to -0.3 eV for Ti, -1.1 to -0.3 eV for Cr, +0.3 to +0.4 eV for Fe and +0.2 to +0.9 eV for Co (at most 0.3%), and no other element was tested. A distance between such a line and another element's has that error too, and shifts between like compounds should be surer. On the molecules by which we chose the PAW files, r²SCAN's shifts differed on average from those of all-electron PySCF, whose whole core relaxes, by 0.09 eV for Ti (3%; 3 molecules; 0.10 eV in the final-state part alone), 0.04 eV for N (1%; 8 molecules; 0.02 eV in the final-state part alone), 0.05 eV for C (1%; 10 molecules; 0.03 eV in the final-state part alone) and 0.18 eV for Si (7%; 6 molecules; 0.11 eV in the final-state part alone). In tests on a few insulators and semiconductors, a line moved by 0.03 eV on average and 0.16 at most with the holes twice as far apart, at the same coverage (21 holes, in PBEsol); by 0.03 eV on average and 0.10 at most with a thicker slab (9 holes, in PBEsol); by 0.01 eV on average and 0.08 at most with a finer k-mesh (15 holes, in PBEsol); by 0.03 eV on average and 0.13 at most with a cutoff of 600 eV and exact projectors (9 holes, in r²SCAN). No shift of a surface species from a free molecule was checked against measurements, and such a one also has the error of the face's vacuum level. The lines are for this coverage, and include the field of the species in the other cells. In three PBEsol tests outside metals, a quarter of the coverage moved a line by 0.14 to 0.37 eV, or 14 to 27% of the species' change to the vacuum level. A line also depends on its structure: bonds 0.02 Å shorter moved one molecule's Hf 4f by 0.22 eV.", "substrate": {"about": "Its own lines are of a hole on one atom near the clean slab's middle, which is only 4 Å under its outermost atoms, moved by their initial-state shifts to the mean of that element's atoms there.", "binding_energy_eV": {"Si 2p3/2": {"r²SCAN": 103.85, "HSE06": 103.91, "PBEsol": 103.99}}, "standard_deviation_of_those_atoms'_levels_in_r²SCAN_eV": {"Si": 0.17}, "electronic_permittivity_in_the_slab's_middle_in_r²SCAN": 11.4, "change_of_the_vacuum_level_from_the_clean_face's_in_r²SCAN_eV": -1.0}, "lines": [{"line": "Ti 2p3/2", "atom": "Ti1", "which_is": "Ti in C6H18N3Ti, bonded to 3 N, and to Si of the surface", "atoms_like_it_with_itself": 1, "bond_lengths_ang": {"N": [1.87, 1.88, 1.88], "surface Si": [2.69]}, "height_over_the_clean_face's_outermost_heavy_atom_ang": 2.8, "binding_energy_eV": {"r²SCAN": 460.28, "HSE06": 460.13, "PBEsol": 460.04}, "shifts": [{"from": "free Ti(NMe2)4's Ti bonded to 4 N", "eV": {"r²SCAN": -0.29, "HSE06": -0.44, "PBEsol": -0.27}, "initial-state_part_in_r²SCAN_eV": 1.23, "final-state_part_in_r²SCAN_eV": -1.52}], "in_r²SCAN": {"bader_charge_without_and_with_the_hole_e": [1.87, 1.53], "species'_gain_of_bader_electrons_with_the_hole": 0.48, "correction_for_the_hole's_images_already_included_eV": 3.01}}, {"line": "N 1s", "atom": "N2", "which_is": "N in C6H18N3Ti, bonded to 2 C and Ti", "atoms_like_it_with_itself": 3, "bond_lengths_ang": {"C": [1.44, 1.45], "Ti": [1.88]}, "height_over_the_clean_face's_outermost_heavy_atom_ang": 3.3, "binding_energy_eV": {"r²SCAN": 402.96, "HSE06": 402.97, "PBEsol": 403.13}, "shifts": [{"from": "free Ti(NMe2)4's N bonded to 2 C and Ti", "eV": {"r²SCAN": 0.13, "HSE06": 0.07, "PBEsol": 0.13}, "initial-state_part_in_r²SCAN_eV": 1.43, "final-state_part_in_r²SCAN_eV": -1.3}], "in_r²SCAN": {"bader_charge_without_and_with_the_hole_e": [-1.26, -1.18], "species'_gain_of_bader_electrons_with_the_hole": 0.24, "correction_for_the_hole's_images_already_included_eV": 3.11}}, {"line": "C 1s", "atom": "C3", "which_is": "C in C6H18N3Ti, bonded to 3 H and N", "atoms_like_it_with_itself": 6, "bond_lengths_ang": {"H": [1.09, 1.1, 1.1], "N": [1.44]}, "height_over_the_clean_face's_outermost_heavy_atom_ang": 4.7, "binding_energy_eV": {"r²SCAN": 290.93, "HSE06": 290.93, "PBEsol": 290.89}, "shifts": [{"from": "free Ti(NMe2)4's C bonded to 3 H and N (the mean of 8 such atoms, at 290.83 eV in r²SCAN, which lie from 290.77 to 290.88)", "eV": {"r²SCAN": 0.11, "HSE06": 0.08, "PBEsol": 0.09}, "initial-state_part_in_r²SCAN_eV": 1.13, "final-state_part_in_r²SCAN_eV": -1.02}], "in_r²SCAN": {"bader_charge_without_and_with_the_hole_e": [0.39, -0.75], "species'_gain_of_bader_electrons_with_the_hole": 0.19, "range_of_the_like_atoms'_initial-state_shifts_from_this_one_eV": [-0.09, 0.03], "correction_for_the_hole's_images_already_included_eV": 3.36}}, {"line": "Si 2p3/2", "atom": "Si4", "which_is": "surface Si bonded to 3 Si, and to Ti of the species", "atoms_like_it_with_itself": 1, "bond_lengths_ang": {"Si": [2.38, 2.38, 2.43], "species Ti": [2.69]}, "height_over_the_clean_face's_outermost_heavy_atom_ang": 0.2, "binding_energy_eV": {"r²SCAN": 103.48, "HSE06": 103.59, "PBEsol": 103.67}, "shifts": [{"from": "the substrate's own line", "eV": {"r²SCAN": -0.36, "HSE06": -0.32, "PBEsol": -0.32}, "initial-state_part_in_r²SCAN_eV": -0.38, "final-state_part_in_r²SCAN_eV": 0.02}], "in_r²SCAN": {"bader_charge_without_and_with_the_hole_e": [-0.18, -1.32], "correction_for_the_hole's_images_already_included_eV": 2.63}}], "agreement_of_the_functionals": {"shifts_whose_sign_they_agree_on": 2, "shifts_whose_sign_they_disagree_on": 0, "other_shifts_within_0.1_eV_of_zero_in_one_or_more": 2, "their_mean_span": "0.08 eV, or 34% of the shifts' mean size"}, "clean_face's_top_atoms'_binding_energies_in_r²SCAN_eV": ["Si bonded to H and 3 Si, 0.0 Å deep: 104.12", "Si bonded to 4 Si, 1.2 Å deep: 103.87"], "structure": {"about": "In Å, with z along the outward normal. The atoms with lines are numbered, and the rest of the species and the slab's nearest atoms follow.", "cell_ang": [[10.872, 0.0, 0.0], [0.0, 10.872, 0.0], [0.0, 0.0, 25.0]], "atoms": ["Ti1 0.00 0.00 0.00", "N2 -1.79 -0.08 0.58", "C3 0.86 -2.23 1.94", "Si4 0.22 -0.76 -2.57", "C 1.46 2.45 1.18", "N 0.58 1.76 0.28", "C -0.15 2.63 -0.61", "H 2.21 3.04 0.63", "H 0.90 3.14 1.82", "H 1.98 1.74 1.82", "H -0.76 3.37 -0.07", "H -0.84 2.06 -1.25", "H 0.52 3.18 -1.29", "C 2.50 -0.92 0.75", "N 1.09 -1.17 0.99", "H 2.64 -0.13 0.00", "H 3.01 -1.81 0.38", "H 3.01 -0.59 1.67", "H 1.34 -2.02 2.90", "H -0.20 -2.37 2.11", "H 1.28 -3.18 1.57", "C -2.34 -1.41 0.56", "C -2.70 0.90 1.11", "H -1.63 -2.13 0.14", "H -2.61 -1.76 1.57", "H -3.24 -1.46 -0.07", "H -2.25 1.90 1.10", "H -3.63 0.94 0.51", "H -2.99 0.66 2.14", "H 2.67 2.27 -1.38", "H 2.35 -2.97 -1.41", "H -2.93 -3.25 -1.41", "Si -1.51 -1.69 -3.93", "Si 1.15 0.94 -3.95", "H -3.17 -8.30 -1.37", "H -0.43 -5.49 -1.37", "Si 1.92 -2.48 -2.76", "H 5.06 -0.15 -1.38", "Si 2.98 1.90 -2.79", "Si -0.79 -5.19 -2.79", "Si -3.51 -7.92 -2.78", "Si -1.70 -7.01 -3.97", "Si -2.50 -3.51 -2.81", "Si 4.68 0.21 -2.79"]}, "run_times": ["the ground state of a slab in VASP, in PBEsol and then r²SCAN, with its answer to a field (107 atoms): 1,021 s on 16 vCPUs (AMD EPYC).", "the ground state of a slab in VASP, in PBEsol and then r²SCAN and then HSE06 (107 atoms): 579 s on 16 vCPUs (AMD EPYC).", "a core hole of a slab in VASP, in PBEsol and then r²SCAN, 4 runs (107 atoms): 386 to 498 s each on 16 vCPUs (AMD EPYC, Intel Xeon).", "a core hole of a slab in VASP, in PBEsol and then r²SCAN and then HSE06, 4 runs (107 atoms): 353 to 475 s each on 16 vCPUs (AMD EPYC, Intel Xeon)."]}